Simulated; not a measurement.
{"formula": "KB3O5", "space_group": "P2_1/c", "property": "relaxed structure and ground state", "method": {"name": "vdW-DF2", "program": "VASP 6.6.1", "in_general": "The crystal is relaxed with density functional theory in VASP, a plane-wave PAW code, using vdW-DF2, a nonlocal van der Waals functional, with spin. DFT starts from a learned potential's guess (PET-MAD or PET-OMat) where that lies near the starting structure, and from the starting structure too where the guess goes far. A few collinear magnetic orders are tried wherever a moment survives, and the relaxation keeps the starting symmetry unless such an order lowers it. All this is at 0 K, for perfectly ordered crystals, without zero-point energy, spin–orbit coupling or a Hubbard U. VASP gives the energies, forces and stresses, and our own optimiser moves the atoms and the cell, with the stress corrected for the finite cutoff."}, "structure": {"cell": {"a": 9.41, "b": 6.738, "c": 21.322, "beta": 94.75}, "sites": [["K", "4e", 0.0667, 0.0507, 0.263], ["K", "4e", 0.2294, 0.6996, 0.538], ["K", "4e", 0.3999, 0.6908, 0.3829], ["B", "4e", 0.0187, 0.2025, 0.1125], ["B", "4e", 0.105, 0.1399, 0.9003], ["B", "4e", 0.1459, 0.0052, 0.4217], ["B", "4e", 0.2043, 0.0756, 0.6685], ["B", "4e", 0.2603, 0.2422, 0.5722], ["B", "4e", 0.3327, 0.2495, 0.964], ["B", "4e", 0.3541, 0.7073, 0.2162], ["B", "4e", 0.4139, 0.0233, 0.278], ["B", "4e", 0.4859, 0.2178, 0.3721], ["O", "4e", 0.0181, 0.0028, 0.8688], ["O", "4e", 0.0601, 0.1588, 0.394], ["O", "4e", 0.0838, 0.1927, 0.6698], ["O", "4e", 0.1108, 0.6909, 0.9139], ["O", "4e", 0.1233, 0.1881, 0.0636], ["O", "4e", 0.2238, 0.9213, 0.7094], ["O", "4e", 0.2301, 0.0953, 0.9344], ["O", "4e", 0.2699, 0.0466, 0.4574], ["O", "4e", 0.3028, 0.1206, 0.6241], ["O", "4e", 0.3205, 0.8765, 0.2567], ["O", "4e", 0.3623, 0.2104, 0.0321], ["O", "4e", 0.3821, 0.105, 0.3364], ["O", "4e", 0.3927, 0.7225, 0.6538], ["O", "4e", 0.4669, 0.23, 0.9329], ["O", "4e", 0.4709, 0.5867, 0.2507]], "relaxed_in": "vdW-DF2", "starting_structure": "one from the Crystallography Open Database (Filatov et al., 2004), in which we moved two misplaced O atoms to complete its borate groups", "before_relaxation": {"space_group": "P2_1/c", "cell": {"a": 9.319, "b": 6.648, "c": 21.094, "beta": 94.38}, "sites": [["K", "4e", 0.0681, 0.0364, 0.2601], ["K", "4e", 0.2305, 0.6987, 0.5378], ["K", "4e", 0.4034, 0.6857, 0.3836], ["B", "4e", 0.0176, 0.2026, 0.112], ["B", "4e", 0.106, 0.1423, 0.9003], ["B", "4e", 0.1471, 0.0038, 0.4208], ["B", "4e", 0.2006, 0.0729, 0.6672], ["B", "4e", 0.255, 0.2394, 0.5708], ["B", "4e", 0.3315, 0.2496, 0.9634], ["B", "4e", 0.3526, 0.7031, 0.2159], ["B", "4e", 0.4161, 0.0157, 0.279], ["B", "4e", 0.4854, 0.2147, 0.3722], ["O", "4e", 0.0178, 0.0047, 0.8698], ["O", "4e", 0.0616, 0.157, 0.3927], ["O", "4e", 0.0824, 0.194, 0.6693], ["O", "4e", 0.1127, 0.6931, 0.9129], ["O", "4e", 0.1206, 0.1919, 0.0627], ["O", "4e", 0.2214, 0.916, 0.7075], ["O", "4e", 0.2298, 0.0962, 0.9343], ["O", "4e", 0.2695, 0.0461, 0.4576], ["O", "4e", 0.2992, 0.1155, 0.6224], ["O", "4e", 0.3292, 0.8743, 0.2507], ["O", "4e", 0.36, 0.2093, 0.0316], ["O", "4e", 0.3835, 0.098, 0.3376], ["O", "4e", 0.3934, 0.7232, 0.6542], ["O", "4e", 0.4656, 0.2299, 0.9328], ["O", "4e", 0.4668, 0.5771, 0.2489]]}}, "values": {"volume_Å3_per_atom": 12.48, "density_g_per_cm3": 2.24, "formation_energy_eV_per_atom": -2.62, "band_gap_eV": 4.86, "least_direct_gap_eV": 4.86, "magnetic_order": "none"}, "notes_on_the_results": {"notes": ["Relaxed KB₃O₅: space group P2_1/c, 108 atoms in the primitive cell, 12.48 Å³ per atom, 2.24 g/cm³", "Neighbours: K1 has 7 O (6 at 2.65 to 2.89 and 1 at 3.26 Å) [1 more O at 3.60 Å]. K2 and K3 have 10 O at 2.76 to 3.53 Å [1 more O at 3.81 Å]. B1, B6 and B7 have 4 O at 1.48 to 1.52 Å. B2, B3, B4, B5, B8 and B9 have 3 O at 1.36 to 1.42 Å. O1, O5, O6 and O15 have 2 B at 1.36 to 1.51 Å (122 to 130° apart) and 1 K at 2.85 to 3.03 Å. O2 and O10 have 2 B at 1.37 to 1.48 Å (120 to 126° apart) and 2 K (1 at 2.67 to 2.89 and 1 at 3.00 to 3.33 Å). O3, O4 and O7 have 2 B at 1.36 to 1.52 Å (122 to 134° apart) and 2 K at 2.65 to 2.97 Å. O8, O9, O12 and O14 have 2 B at 1.37 to 1.50 Å (120 to 126° apart) and 2 K at 2.88 to 3.42 Å. O11 has 2 B at 1.37 and 1.48 Å (119° apart) and 2 K at 2.76 and 3.04 Å. O13 has 2 B at 1.37 and 1.49 Å (123° apart) and 2 K at 2.80 and 3.53 Å. The shortest K–B distance is 3.16 Å and K–K 3.62 Å.", "DFT ends in this structure both from the starting structure and from a learned potential's guess.", "Formation energy: −2.620 eV per atom, from bcc K (space group Im-3m), α-rhombohedral B (space group R-3m) and O₂ molecules.", "Magnetism: no moments survive from a start with parallel spins.", "Band gap (vdW-DF2): 4.86 eV, direct, at Γ."]}, "run_times": {"this_calculation": ["The learned potential PET-MAD, first guess at the structure, which DFT may not use (108 atoms): 45 s on 4 vCPUs (AMD EPYC).", "VASP, vdW-DF2 single point, 3 runs (108 atoms): from 16 min (6 k-points, spin-polarised, light settings) to 23 min (18 k-points) on 32 vCPUs (AMD EPYC), summing to 60 min.", "The learned potential PET-OMat, finite-difference Hessian to precondition DFT's relaxation, 2 runs (108 atoms): 45 s to 1.8 min each on 4 vCPUs (AMD EPYC).", "VASP, vdW-DF2 relaxation, 2 runs (108 atoms): 81 min (6 k-points, 7 steps) and 97 min (4 k-points, 10 steps) on 32 vCPUs.", "VASP, vdW-DF2 single point with band energies (108 atoms, 8 k-points, bands at 59 k-points): 2.0 h on 32 vCPUs (AMD EPYC).", "Together these used 193 vCPU-hours."]}}